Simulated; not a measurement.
{"material": "amorphous Dy₀.₉Ta₀.₁O₀.₉₇N₀.₄₂ on GaN", "family": "amorphous insulators on GaN and silicon carbide", "design": {"channel": "GaN", "host": "Dy", "guest": "Ta", "share": 0.1, "nitrogen": 0.3}, "what": "one periodic stack of amorphous Dy₀.₉Ta₀.₁O₀.₉₇N₀.₄₂ and GaN(0001), with two interfaces", "formula": "Dy41Ga120Ta4H18N141O49", "method": "Quenched from the melt with the learned potential PET-MAD, and partly relaxed in r²SCAN (our DFT code) with the channel's inner planes held. The barriers use this stack's line-up, HSE06 edges for the channel, and dielectric-dependent PBE0 edges for the vibrating glass. The channel is two mirrored halves, whose backs are capped with hydrogen and face each other across a gap.", "check_against_measurements": {"summary": "Barriers for holes were compared with 18 photoemission values from three groups, mostly of simple oxides on GaN. A change of insulator within one group's values was 0.63 eV off, against 1.03 eV for predicting no change, but among the metal oxides alone it was hardly better than predicting no change. Barriers for electrons failed the same check (1.6 eV off, no better than no change), and oxynitrides, the interface's own dipole and the other properties are unchecked.", "properties": {"barrier for holes": {"bar": "missed, with an error in a change of 0.63 eV, where 0.5 was allowed and predicting no change gives 1.03", "least_change_taken_as_resolved": "0.65 eV"}}, "failed": {"barrier for electrons": "an error in a change of 1.63 eV, against a bar of 0.50 and 1.60 for predicting no change"}}, "known_limit": "Against 12 measured cases on GaN and SiC, ten of this method's conduction edges were within about 0.8 eV, as often high as low. MgO's was about 3 eV too low, and that of an oxide of Al and Ti 1.5 eV too high. So a change in the barrier for electrons between insulators was no better than predicting none. Where our DFT code holds a lanthanide's 4f shell in the core, it uses pslibrary's PAW files with an added f projector. That projector was set by agreement with VASP, so a repeat in VASP isn't wholly independent.", "caveats": ["The learned potential treated Dy as Y. DFT has Dy with its 4f shell in the core, so the edges leave out any 4f levels.", "By our own rule, a cell is partly crystallised if its cations' strongest Bragg peak is over half a perfect crystal's. Glassy ones have 0.15 to 0.4 of it, and some lie between.", "The hybrid's gaps of these glasses can miss those of real films by about 2 eV either way. Silica's is 9.9 eV against a measured 8.9 (Afanas'ev and Stesmans, 2000), and MgO's barriers on GaN are 2.3 eV for holes and 0.1 for electrons, against a measured 1.2 and 2.8 (Supardan and colleagues, 2019)."], "quench_ps": 13.8, "partly_crystallised": false, "strongest_bragg_peak_of_the_cations": 0.348, "barriers_ev": {"electrons": 1.309, "holes": -0.564}, "r2scan_gap_at_one_k_point_ev": 1.054, "largest_force_left_ev_angstrom": 0.325, "structure_from_learned_potential": {"lattice_angstrom": [[9.567, 5.524, 0.0], [-9.567, 5.524, 0.0], [0.0, 0.0, 48.325]], "sites_fractional": [["Ga", 0.0005, 0.5152, 0.5809], ["Ga", 0.1723, 0.8341, 0.5804], ["Ga", 0.0062, 0.9969, 0.5815], ["Ga", 0.1625, 0.3292, 0.5834], ["Ga", 0.3281, 0.6573, 0.5804], ["Ga", 0.3424, 0.1768, 0.5815], ["Ga", 0.497, 0.5028, 0.5833], ["Ga", 0.6686, 0.8477, 0.5857], ["Ga", 0.4969, 0.9958, 0.5719], ["Ga", 0.6664, 0.3308, 0.5815], ["Ga", 0.8293, 0.6626, 0.5729], ["Ga", 0.8426, 0.1736, 0.5806], ["N", 0.1694, 0.67, 0.5663], ["N", 0.3338, 0.0047, 0.5663], ["N", 0.1694, 0.1657, 0.5682], ["N", 0.3305, 0.4927, 0.5674], ["N", 0.4971, 0.8277, 0.5671], ["N", 0.5075, 0.3421, 0.5671], ["N", 0.6658, 0.6749, 0.5696], ["N", 0.84, 0.0036, 0.5685], ["N", 0.6675, 0.1648, 0.5677], ["N", 0.8271, 0.4947, 0.5656], ["N", 0.0014, 0.829, 0.567], ["N", 0.0037, 0.3451, 0.5682], ["Ga", 0.167, 0.6667, 0.5266], ["Ga", 0.3314, 0.0011, 0.5257], ["Ga", 0.1672, 0.1674, 0.5276], ["Ga", 0.3324, 0.4976, 0.5274], ["Ga", 0.4997, 0.8298, 0.5262], ["Ga", 0.5011, 0.3351, 0.5273], ["Ga", 0.6634, 0.6673, 0.5273], ["Ga", 0.8341, 0.9998, 0.5278], ["Ga", 0.6691, 0.1688, 0.5261], ["Ga", 0.8329, 0.4976, 0.5255], ["Ga", 0.0019, 0.8349, 0.5261], ["Ga", 0.0021, 0.3357, 0.5276], ["N", 0.0, 0.5, 0.5136], ["N", 0.1667, 0.8333, 0.5136], ["N", 0.0, 0.0, 0.5136], ["N", 0.1667, 0.3333, 0.5136], ["N", 0.3333, 0.6667, 0.5136], ["N", 0.3333, 0.1667, 0.5136], ["N", 0.5, 0.5, 0.5136], ["N", 0.6667, 0.8333, 0.5136], ["N", 0.5, 0.0, 0.5136], ["N", 0.6667, 0.3333, 0.5136], ["N", 0.8333, 0.6667, 0.5136], ["N", 0.8333, 0.1667, 0.5136], ["Ga", 0.0, 0.5, 0.4731], ["Ga", 0.1667, 0.8333, 0.4731], ["Ga", 0.0, 0.0, 0.4731], ["Ga", 0.1667, 0.3333, 0.4731], ["Ga", 0.3333, 0.6667, 0.4731], ["Ga", 0.3333, 0.1667, 0.4731], ["Ga", 0.5, 0.5, 0.4731], ["Ga", 0.6667, 0.8333, 0.4731], ["Ga", 0.5, 0.0, 0.4731], ["Ga", 0.6667, 0.3333, 0.4731], ["Ga", 0.8333, 0.6667, 0.4731], ["Ga", 0.8333, 0.1667, 0.4731], ["N", 0.1667, 0.6667, 0.4599], ["N", 0.3333, 1.0, 0.4599], ["N", 0.1667, 0.1667, 0.4599], ["N", 0.3333, 0.5, 0.4599], ["N", 0.5, 0.8333, 0.4599], ["N", 0.5, 0.3333, 0.4599], ["N", 0.6667, 0.6667, 0.4599], ["N", 0.8333, 1.0, 0.4599], ["N", 0.6667, 0.1667, 0.4599], ["N", 0.8333, 0.5, 0.4599], ["N", 0.0, 0.8333, 0.4599], ["N", 1.0, 0.3333, 0.4599], ["Ga", 0.1667, 0.6667, 0.4194], ["Ga", 0.3333, 1.0, 0.4194], ["Ga", 0.1667, 0.1667, 0.4194], ["Ga", 0.3333, 0.5, 0.4194], ["Ga", 0.5, 0.8333, 0.4194], ["Ga", 0.5, 0.3333, 0.4194], ["Ga", 0.6667, 0.6667, 0.4194], ["Ga", 0.8333, 1.0, 0.4194], ["Ga", 0.6667, 0.1667, 0.4194], ["Ga", 0.8333, 0.5, 0.4194], ["Ga", 0.0, 0.8333, 0.4194], ["Ga", 1.0, 0.3333, 0.4194], ["N", 0.0, 0.5, 0.4061], ["N", 0.1667, 0.8333, 0.4061], ["N", 0.0, 0.0, 0.4061], ["N", 0.1667, 0.3333, 0.4061], ["N", 0.3333, 0.6667, 0.4061], ["N", 0.3333, 0.1667, 0.4061], ["N", 0.5, 0.5, 0.4061], ["N", 0.6667, 0.8333, 0.4061], ["N", 0.5, 0.0, 0.4061], ["N", 0.6667, 0.3333, 0.4061], ["N", 0.8333, 0.6667, 0.4061], ["N", 0.8333, 0.1667, 0.4061], ["Ga", 0.0, 0.5, 0.3656], ["Ga", 0.1667, 0.8333, 0.3656], ["Ga", 0.0, 0.0, 0.3656], ["Ga", 0.1667, 0.3333, 0.3656], ["Ga", 0.3333, 0.6667, 0.3656], ["Ga", 0.3333, 0.1667, 0.3656], ["Ga", 0.5, 0.5, 0.3656], ["Ga", 0.6667, 0.8333, 0.3656], ["Ga", 0.5, 0.0, 0.3656], ["Ga", 0.6667, 0.3333, 0.3656], ["Ga", 0.8333, 0.6667, 0.3656], ["Ga", 0.8333, 0.1667, 0.3656], ["N", 0.1667, 0.6667, 0.3524], ["N", 0.3333, 1.0, 0.3524], ["N", 0.1667, 0.1667, 0.3524], ["N", 0.3333, 0.5, 0.3524], ["N", 0.5, 0.8333, 0.3524], ["N", 0.5, 0.3333, 0.3524], ["N", 0.6667, 0.6667, 0.3524], ["N", 0.8333, 1.0, 0.3524], ["N", 0.6667, 0.1667, 0.3524], ["N", 0.8333, 0.5, 0.3524], ["N", 0.0, 0.8333, 0.3524], ["N", 1.0, 0.3333, 0.3524], ["H", 0.3333, 1.0, 0.3313], ["H", 0.1667, 0.1667, 0.3313], ["H", 0.3333, 0.5, 0.3313], ["H", 0.5, 0.8333, 0.3313], ["H", 0.6667, 0.6667, 0.3313], ["H", 0.6667, 0.1667, 0.3313], ["H", 0.8333, 0.5, 0.3313], ["H", 0.0, 0.8333, 0.3313], ["H", 1.0, 0.3333, 0.3313], ["Ga", 0.0056, 0.5084, 0.9974], ["Ga", 0.1699, 0.8441, 0.9979], ["Ga", 0.9998, 0.0054, 0.0071], ["Ga", 0.1738, 0.352, 0.9956], ["Ga", 0.3522, 0.6715, 0.0013], ["Ga", 0.3348, 0.1772, 0.996], ["Ga", 0.5019, 0.5053, 0.0064], ["Ga", 0.648, 0.8233, 0.0005], ["Ga", 0.4961, 0.0013, 0.0002], ["Ga", 0.6709, 0.3316, 0.998], ["Ga", 0.8345, 0.6738, 0.001], ["Ga", 0.8417, 0.1714, 0.9962], ["N", 0.1777, 0.6766, 0.0102], ["N", 0.3339, 0.0117, 0.0122], ["N", 0.1679, 0.1772, 0.011], ["N", 0.3359, 0.5023, 0.0156], ["N", 0.4998, 0.8441, 0.0163], ["N", 0.5037, 0.3367, 0.0119], ["N", 0.6684, 0.6704, 0.0148], ["N", 0.8249, 0.9937, 0.012], ["N", 0.6699, 0.1662, 0.0121], ["N", 0.8352, 0.5048, 0.0121], ["N", 0.0029, 0.838, 0.0142], ["N", 0.0044, 0.3408, 0.0121], ["Ga", 0.1679, 0.6678, 0.0524], ["Ga", 0.3336, 0.0014, 0.0529], ["Ga", 0.1699, 0.1711, 0.0533], ["Ga", 0.3319, 0.4998, 0.0552], ["Ga", 0.4997, 0.835, 0.0553], ["Ga", 0.5008, 0.3319, 0.0535], ["Ga", 0.6682, 0.6683, 0.0551], ["Ga", 0.83, 0.9998, 0.0538], ["Ga", 0.6675, 0.1662, 0.0527], ["Ga", 0.8337, 0.4994, 0.0529], ["Ga", 0.0008, 0.8325, 0.0547], ["Ga", 0.0006, 0.3344, 0.0524], ["N", 0.0, 0.5, 0.067], ["N", 0.1667, 0.8333, 0.067], ["N", 0.0, 0.0, 0.067], ["N", 0.1667, 0.3333, 0.067], ["N", 0.3333, 0.6667, 0.067], ["N", 0.3333, 0.1667, 0.067], ["N", 0.5, 0.5, 0.067], ["N", 0.6667, 0.8333, 0.067], ["N", 0.5, 0.0, 0.067], ["N", 0.6667, 0.3333, 0.067], ["N", 0.8333, 0.6667, 0.067], ["N", 0.8333, 0.1667, 0.067], ["Ga", 0.0, 0.5, 0.1075], ["Ga", 0.1667, 0.8333, 0.1075], ["Ga", 0.0, 0.0, 0.1075], ["Ga", 0.1667, 0.3333, 0.1075], ["Ga", 0.3333, 0.6667, 0.1075], ["Ga", 0.3333, 0.1667, 0.1075], ["Ga", 0.5, 0.5, 0.1075], ["Ga", 0.6667, 0.8333, 0.1075], ["Ga", 0.5, 0.0, 0.1075], ["Ga", 0.6667, 0.3333, 0.1075], ["Ga", 0.8333, 0.6667, 0.1075], ["Ga", 0.8333, 0.1667, 0.1075], ["N", 0.1667, 0.6667, 0.1207], ["N", 0.3333, 1.0, 0.1207], ["N", 0.1667, 0.1667, 0.1207], ["N", 0.3333, 0.5, 0.1207], ["N", 0.5, 0.8333, 0.1207], ["N", 0.5, 0.3333, 0.1207], ["N", 0.6667, 0.6667, 0.1207], ["N", 0.8333, 1.0, 0.1207], ["N", 0.6667, 0.1667, 0.1207], ["N", 0.8333, 0.5, 0.1207], ["N", 0.0, 0.8333, 0.1207], ["N", 1.0, 0.3333, 0.1207], ["Ga", 0.1667, 0.6667, 0.1612], ["Ga", 0.3333, 1.0, 0.1612], ["Ga", 0.1667, 0.1667, 0.1612], ["Ga", 0.3333, 0.5, 0.1612], ["Ga", 0.5, 0.8333, 0.1612], ["Ga", 0.5, 0.3333, 0.1612], ["Ga", 0.6667, 0.6667, 0.1612], ["Ga", 0.8333, 1.0, 0.1612], ["Ga", 0.6667, 0.1667, 0.1612], ["Ga", 0.8333, 0.5, 0.1612], ["Ga", 0.0, 0.8333, 0.1612], ["Ga", 1.0, 0.3333, 0.1612], ["N", 0.0, 0.5, 0.1745], ["N", 0.1667, 0.8333, 0.1745], ["N", 0.0, 0.0, 0.1745], ["N", 0.1667, 0.3333, 0.1745], ["N", 0.3333, 0.6667, 0.1745], ["N", 0.3333, 0.1667, 0.1745], ["N", 0.5, 0.5, 0.1745], ["N", 0.6667, 0.8333, 0.1745], ["N", 0.5, 0.0, 0.1745], ["N", 0.6667, 0.3333, 0.1745], ["N", 0.8333, 0.6667, 0.1745], ["N", 0.8333, 0.1667, 0.1745], ["Ga", 0.0, 0.5, 0.215], ["Ga", 0.1667, 0.8333, 0.215], ["Ga", 0.0, 0.0, 0.215], ["Ga", 0.1667, 0.3333, 0.215], ["Ga", 0.3333, 0.6667, 0.215], ["Ga", 0.3333, 0.1667, 0.215], ["Ga", 0.5, 0.5, 0.215], ["Ga", 0.6667, 0.8333, 0.215], ["Ga", 0.5, 0.0, 0.215], ["Ga", 0.6667, 0.3333, 0.215], ["Ga", 0.8333, 0.6667, 0.215], ["Ga", 0.8333, 0.1667, 0.215], ["N", 0.1667, 0.6667, 0.2282], ["N", 0.3333, 1.0, 0.2282], ["N", 0.1667, 0.1667, 0.2282], ["N", 0.3333, 0.5, 0.2282], ["N", 0.5, 0.8333, 0.2282], ["N", 0.5, 0.3333, 0.2282], ["N", 0.6667, 0.6667, 0.2282], ["N", 0.8333, 1.0, 0.2282], ["N", 0.6667, 0.1667, 0.2282], ["N", 0.8333, 0.5, 0.2282], ["N", 0.0, 0.8333, 0.2282], ["N", 1.0, 0.3333, 0.2282], ["H", 0.3333, 1.0, 0.2493], ["H", 0.1667, 0.1667, 0.2493], ["H", 0.3333, 0.5, 0.2493], ["H", 0.5, 0.8333, 0.2493], ["H", 0.6667, 0.6667, 0.2493], ["H", 0.6667, 0.1667, 0.2493], ["H", 0.8333, 0.5, 0.2493], ["H", 0.0, 0.8333, 0.2493], ["H", 1.0, 0.3333, 0.2493], ["O", 0.2781, 0.8073, 0.9098], ["O", 0.6443, 0.0412, 0.8482], ["O", 0.8118, 0.9755, 0.8026], ["Dy", 0.1348, 0.0451, 0.7632], ["Dy", 0.5505, 0.8054, 0.824], ["Dy", 0.3074, 0.4801, 0.8662], ["N", 0.3168, 0.1211, 0.7302], ["N", 0.4569, 0.2856, 0.7992], ["Dy", 0.253, 0.6874, 0.764], ["O", 0.8393, 0.427, 0.6852], ["N", 0.1242, 0.2427, 0.7726], ["O", 0.3932, 0.8344, 0.7959], ["Dy", 0.6376, 0.067, 0.6389], ["Dy", 0.8965, 0.8632, 0.8262], ["N", 0.2488, 0.3724, 0.7101], ["N", 0.0454, 0.0728, 0.8489], ["O", 0.6807, 0.3233, 0.6209], ["Dy", 0.2294, 0.8425, 0.8209], ["Ta", 0.0523, 0.0979, 0.8895], ["N", 0.4387, 0.3777, 0.863], ["O", 0.8535, 0.8697, 0.6665], ["O", 0.6986, 0.7402, 0.852], ["O", 0.0567, 0.6475, 0.7849], ["N", 0.1182, 0.5214, 0.6646], ["Dy", 0.6252, 0.7105, 0.6514], ["O", 0.6006, 0.1225, 0.7251], ["N", 0.8972, 0.4206, 0.9032], ["Dy", 0.8073, 0.518, 0.9398], ["Dy", 0.9541, 0.7475, 0.6415], ["Dy", 0.9548, 0.0839, 0.6462], ["O", 0.1342, 0.9613, 0.8044], ["O", 0.8466, 0.197, 0.618], ["O", 0.7337, 0.5709, 0.6513], ["Dy", 0.4681, 0.9373, 0.8793], ["N", 0.2291, 0.4319, 0.9596], ["O", 0.4161, 0.5848, 0.907], ["Dy", 0.0631, 0.654, 0.893], ["Dy", 0.394, 0.9786, 0.7078], ["Dy", 0.2526, 0.0318, 0.6446], ["N", 0.1594, 0.1309, 0.6725], ["O", 0.8281, 0.7018, 0.9639], ["O", 0.4692, 0.9671, 0.9616], ["Dy", 0.6681, 0.7358, 0.8977], ["Dy", 0.7383, 0.0236, 0.7615], ["Dy", 0.3319, 0.0285, 0.9339], ["N", 0.9237, 0.1418, 0.7283], ["N", 0.5334, 0.1337, 0.9044], ["O", 0.0624, 0.6937, 0.8486], ["O", 0.3874, 0.7261, 0.8541], ["Ta", 0.0945, 0.314, 0.7373], ["N", 0.4926, 0.5037, 0.6229], ["O", 0.6731, 0.311, 0.9602], ["Dy", 0.4413, 0.6574, 0.7152], ["Dy", 0.6629, 0.1157, 0.9398], ["O", 0.9284, 0.7117, 0.9105], ["O", 0.6348, 0.6619, 0.6989], ["Dy", 0.9773, 0.8785, 0.9377], ["O", 0.4254, 0.6701, 0.6695], ["N", 0.6564, 0.8908, 0.6228], ["O", 0.1193, 0.7965, 0.6704], ["O", 0.8173, 0.6403, 0.8071], ["Dy", 0.8776, 0.6523, 0.7614], ["Dy", 0.5932, 0.3475, 0.8875], ["O", 0.9319, 0.8706, 0.7543], ["Dy", 0.9119, 0.3976, 0.6438], ["Dy", 0.8272, 0.8542, 0.7124], ["Dy", 0.6079, 0.5051, 0.829], ["Dy", 0.6995, 0.5059, 0.6985], ["O", 0.3728, 0.029, 0.8436], ["O", 0.5058, 0.7109, 0.9731], ["O", 0.6285, 0.5166, 0.9153], ["O", 0.2306, 0.3527, 0.8255], ["Dy", 0.0122, 0.2047, 0.8158], ["Dy", 0.2756, 0.7407, 0.6488], ["Ta", 0.2987, 0.2348, 0.6991], ["O", 0.2955, 0.6168, 0.6168], ["O", 0.6878, 0.4526, 0.7448], ["N", 0.8653, 0.1639, 0.9583], ["Dy", 0.2679, 0.4521, 0.6493], ["N", 0.3958, 0.2046, 0.6188], ["N", 0.4746, 0.3267, 0.6763], ["O", 0.1276, 0.2889, 0.6208], ["O", 0.6378, 0.8493, 0.7348], ["O", 0.8036, 0.1536, 0.669], ["O", 0.8996, 0.6799, 0.7154], ["O", 0.167, 0.0394, 0.9087], ["O", 0.0175, 0.4359, 0.7335], ["Dy", 0.5812, 0.1659, 0.8217], ["O", 0.5779, 0.8771, 0.9117], ["O", 0.1958, 0.848, 0.6177], ["N", 0.1356, 0.3003, 0.8988], ["O", 0.1544, 0.8904, 0.9618], ["O", 0.3213, 0.5447, 0.7553], ["Dy", 0.0627, 0.6136, 0.7007], ["O", 0.9657, 0.5731, 0.6152], ["Dy", 0.5456, 0.2438, 0.7573], ["Dy", 0.294, 0.1839, 0.8367], ["Dy", 0.8087, 0.2444, 0.7081], ["Ta", 0.5396, 0.37, 0.6377], ["O", 0.9963, 0.521, 0.9596], ["Dy", 0.3408, 0.3778, 0.9302], ["Dy", 0.3482, 0.4173, 0.7866], ["O", 0.5038, 0.6038, 0.808], ["O", 0.4244, 0.9829, 0.662], ["O", 0.963, 0.3496, 0.8346], ["O", 0.3461, 0.2089, 0.958], ["O", 0.6666, 0.1642, 0.7813], ["N", 0.2909, 0.7579, 0.7206], ["Dy", 0.8243, 0.2607, 0.8701], ["Dy", 0.02, 0.3558, 0.9367], ["N", 0.715, 0.3676, 0.8459], ["Dy", 0.9239, 0.5206, 0.823], ["Dy", 0.4005, 0.7321, 0.9357], ["N", 0.8809, 0.9617, 0.9053], ["O", 0.0197, 0.963, 0.6191]]}, "structure_after_r2scan": {"lattice_angstrom": [[9.567, 5.524, 0.0], [-9.567, 5.524, 0.0], [0.0, 0.0, 48.325]], "sites_fractional": [["Ga", 0.0005, 0.5106, 0.5816], ["Ga", 0.171, 0.8291, 0.5808], ["Ga", 0.0047, 0.9925, 0.5824], ["Ga", 0.1607, 0.3245, 0.5838], ["Ga", 0.3271, 0.6526, 0.5809], ["Ga", 0.3422, 0.1716, 0.5818], ["Ga", 0.496, 0.4972, 0.5835], ["Ga", 0.6677, 0.8422, 0.5862], ["Ga", 0.4955, 0.9936, 0.5725], ["Ga", 0.667, 0.3273, 0.5816], ["Ga", 0.8292, 0.6607, 0.5733], ["Ga", 0.8409, 0.1677, 0.5808], ["N", 0.1686, 0.6655, 0.5665], ["N", 0.3316, 0.9998, 0.5663], ["N", 0.1685, 0.1615, 0.5686], ["N", 0.3298, 0.4882, 0.5675], ["N", 0.4962, 0.8252, 0.5676], ["N", 0.5073, 0.3377, 0.5672], ["N", 0.6644, 0.6701, 0.5695], ["N", 0.8392, 0.9988, 0.5686], ["N", 0.6671, 0.1615, 0.5674], ["N", 0.8282, 0.4931, 0.5661], ["N", 0.0015, 0.8263, 0.567], ["N", 0.0022, 0.3404, 0.5684], ["Ga", 0.167, 0.6663, 0.5269], ["Ga", 0.3312, 0.0006, 0.5261], ["Ga", 0.167, 0.1668, 0.5281], ["Ga", 0.3322, 0.4969, 0.5277], ["Ga", 0.4994, 0.8295, 0.5267], ["Ga", 0.5011, 0.3347, 0.5275], ["Ga", 0.6634, 0.6669, 0.5276], ["Ga", 0.8341, 0.9992, 0.5281], ["Ga", 0.6687, 0.1682, 0.5263], ["Ga", 0.833, 0.4973, 0.526], ["Ga", 0.0019, 0.8346, 0.5264], ["Ga", 0.0019, 0.3353, 0.5279], ["N", 0.0, 0.5, 0.5136], ["N", 0.1667, 0.8333, 0.5136], ["N", 0.0, 0.0, 0.5136], ["N", 0.1667, 0.3333, 0.5136], ["N", 0.3333, 0.6667, 0.5136], ["N", 0.3333, 0.1667, 0.5136], ["N", 0.5, 0.5, 0.5136], ["N", 0.6667, 0.8333, 0.5136], ["N", 0.5, 0.0, 0.5136], ["N", 0.6667, 0.3333, 0.5136], ["N", 0.8333, 0.6667, 0.5136], ["N", 0.8333, 0.1667, 0.5136], ["Ga", 0.0, 0.5, 0.4731], ["Ga", 0.1667, 0.8333, 0.4731], ["Ga", 0.0, 0.0, 0.4731], ["Ga", 0.1667, 0.3333, 0.4731], ["Ga", 0.3333, 0.6667, 0.4731], ["Ga", 0.3333, 0.1667, 0.4731], ["Ga", 0.5, 0.5, 0.4731], ["Ga", 0.6667, 0.8333, 0.4731], ["Ga", 0.5, 0.0, 0.4731], ["Ga", 0.6667, 0.3333, 0.4731], ["Ga", 0.8333, 0.6667, 0.4731], ["Ga", 0.8333, 0.1667, 0.4731], ["N", 0.1667, 0.6667, 0.4599], ["N", 0.3333, 1.0, 0.4599], ["N", 0.1667, 0.1667, 0.4599], ["N", 0.3333, 0.5, 0.4599], ["N", 0.5, 0.8333, 0.4599], ["N", 0.5, 0.3333, 0.4599], ["N", 0.6667, 0.6667, 0.4599], ["N", 0.8333, 1.0, 0.4599], ["N", 0.6667, 0.1667, 0.4599], ["N", 0.8333, 0.5, 0.4599], ["N", 0.0, 0.8333, 0.4599], ["N", 1.0, 0.3333, 0.4599], ["Ga", 0.1667, 0.6667, 0.4194], ["Ga", 0.3333, 1.0, 0.4194], ["Ga", 0.1667, 0.1667, 0.4194], ["Ga", 0.3333, 0.5, 0.4194], ["Ga", 0.5, 0.8333, 0.4194], ["Ga", 0.5, 0.3333, 0.4194], ["Ga", 0.6667, 0.6667, 0.4194], ["Ga", 0.8333, 1.0, 0.4194], ["Ga", 0.6667, 0.1667, 0.4194], ["Ga", 0.8333, 0.5, 0.4194], ["Ga", 0.0, 0.8333, 0.4194], ["Ga", 1.0, 0.3333, 0.4194], ["N", 0.0, 0.5, 0.4061], ["N", 0.1667, 0.8333, 0.4061], ["N", 0.0, 0.0, 0.4061], ["N", 0.1667, 0.3333, 0.4061], ["N", 0.3333, 0.6667, 0.4061], ["N", 0.3333, 0.1667, 0.4061], ["N", 0.5, 0.5, 0.4061], ["N", 0.6667, 0.8333, 0.4061], ["N", 0.5, 0.0, 0.4061], ["N", 0.6667, 0.3333, 0.4061], ["N", 0.8333, 0.6667, 0.4061], ["N", 0.8333, 0.1667, 0.4061], ["Ga", 0.0, 0.5, 0.3656], ["Ga", 0.1667, 0.8333, 0.3656], ["Ga", 0.0, 0.0, 0.3656], ["Ga", 0.1667, 0.3333, 0.3656], ["Ga", 0.3333, 0.6667, 0.3656], ["Ga", 0.3333, 0.1667, 0.3656], ["Ga", 0.5, 0.5, 0.3656], ["Ga", 0.6667, 0.8333, 0.3656], ["Ga", 0.5, 0.0, 0.3656], ["Ga", 0.6667, 0.3333, 0.3656], ["Ga", 0.8333, 0.6667, 0.3656], ["Ga", 0.8333, 0.1667, 0.3656], ["N", 0.1667, 0.6667, 0.3524], ["N", 0.3333, 1.0, 0.3524], ["N", 0.1667, 0.1667, 0.3524], ["N", 0.3333, 0.5, 0.3524], ["N", 0.5, 0.8333, 0.3524], ["N", 0.5, 0.3333, 0.3524], ["N", 0.6667, 0.6667, 0.3524], ["N", 0.8333, 1.0, 0.3524], ["N", 0.6667, 0.1667, 0.3524], ["N", 0.8333, 0.5, 0.3524], ["N", 0.0, 0.8333, 0.3524], ["N", 1.0, 0.3333, 0.3524], ["H", 0.3333, 1.0, 0.3313], ["H", 0.1667, 0.1667, 0.3313], ["H", 0.3333, 0.5, 0.3313], ["H", 0.5, 0.8333, 0.3313], ["H", 0.6667, 0.6667, 0.3313], ["H", 0.6667, 0.1667, 0.3313], ["H", 0.8333, 0.5, 0.3313], ["H", 0.0, 0.8333, 0.3313], ["H", 1.0, 0.3333, 0.3313], ["Ga", 0.0041, 0.5049, 0.998], ["Ga", 0.1693, 0.8419, 0.9986], ["Ga", 0.9991, 0.0037, 0.0069], ["Ga", 0.1722, 0.3437, 0.9954], ["Ga", 0.3496, 0.6725, 0.0016], ["Ga", 0.3354, 0.1727, 0.9956], ["Ga", 0.4971, 0.5086, 0.0032], ["Ga", 0.6471, 0.8214, 0.0], ["Ga", 0.4957, 0.0024, 0.001], ["Ga", 0.6696, 0.3388, 0.9995], ["Ga", 0.8334, 0.6725, 0.0006], ["Ga", 0.8399, 0.1691, 0.9965], ["N", 0.1757, 0.6745, 0.0108], ["N", 0.3325, 0.0091, 0.0131], ["N", 0.1686, 0.1728, 0.0114], ["N", 0.3312, 0.5008, 0.0151], ["N", 0.5007, 0.8437, 0.016], ["N", 0.4999, 0.3395, 0.0117], ["N", 0.6665, 0.6687, 0.0143], ["N", 0.8245, 0.9928, 0.0121], ["N", 0.6691, 0.17, 0.0122], ["N", 0.8371, 0.5066, 0.0128], ["N", 0.0012, 0.8362, 0.0143], ["N", 0.004, 0.3375, 0.0122], ["Ga", 0.1677, 0.6675, 0.0525], ["Ga", 0.3332, 0.0015, 0.0531], ["Ga", 0.17, 0.1706, 0.0531], ["Ga", 0.3317, 0.4993, 0.0546], ["Ga", 0.5, 0.835, 0.055], ["Ga", 0.4999, 0.3332, 0.053], ["Ga", 0.6672, 0.6672, 0.0544], ["Ga", 0.8297, 0.9994, 0.0536], ["Ga", 0.6676, 0.1669, 0.0527], ["Ga", 0.8342, 0.5003, 0.0531], ["Ga", 0.0005, 0.8323, 0.0545], ["Ga", 0.0009, 0.334, 0.0523], ["N", 0.0, 0.5, 0.067], ["N", 0.1667, 0.8333, 0.067], ["N", 0.0, 0.0, 0.067], ["N", 0.1667, 0.3333, 0.067], ["N", 0.3333, 0.6667, 0.067], ["N", 0.3333, 0.1667, 0.067], ["N", 0.5, 0.5, 0.067], ["N", 0.6667, 0.8333, 0.067], ["N", 0.5, 0.0, 0.067], ["N", 0.6667, 0.3333, 0.067], ["N", 0.8333, 0.6667, 0.067], ["N", 0.8333, 0.1667, 0.067], ["Ga", 0.0, 0.5, 0.1075], ["Ga", 0.1667, 0.8333, 0.1075], ["Ga", 0.0, 0.0, 0.1075], ["Ga", 0.1667, 0.3333, 0.1075], ["Ga", 0.3333, 0.6667, 0.1075], ["Ga", 0.3333, 0.1667, 0.1075], ["Ga", 0.5, 0.5, 0.1075], ["Ga", 0.6667, 0.8333, 0.1075], ["Ga", 0.5, 0.0, 0.1075], ["Ga", 0.6667, 0.3333, 0.1075], ["Ga", 0.8333, 0.6667, 0.1075], ["Ga", 0.8333, 0.1667, 0.1075], ["N", 0.1667, 0.6667, 0.1207], ["N", 0.3333, 1.0, 0.1207], ["N", 0.1667, 0.1667, 0.1207], ["N", 0.3333, 0.5, 0.1207], ["N", 0.5, 0.8333, 0.1207], ["N", 0.5, 0.3333, 0.1207], ["N", 0.6667, 0.6667, 0.1207], ["N", 0.8333, 1.0, 0.1207], ["N", 0.6667, 0.1667, 0.1207], ["N", 0.8333, 0.5, 0.1207], ["N", 0.0, 0.8333, 0.1207], ["N", 1.0, 0.3333, 0.1207], ["Ga", 0.1667, 0.6667, 0.1612], ["Ga", 0.3333, 1.0, 0.1612], ["Ga", 0.1667, 0.1667, 0.1612], ["Ga", 0.3333, 0.5, 0.1612], ["Ga", 0.5, 0.8333, 0.1612], ["Ga", 0.5, 0.3333, 0.1612], ["Ga", 0.6667, 0.6667, 0.1612], ["Ga", 0.8333, 1.0, 0.1612], ["Ga", 0.6667, 0.1667, 0.1612], ["Ga", 0.8333, 0.5, 0.1612], ["Ga", 0.0, 0.8333, 0.1612], ["Ga", 1.0, 0.3333, 0.1612], ["N", 0.0, 0.5, 0.1745], ["N", 0.1667, 0.8333, 0.1745], ["N", 0.0, 0.0, 0.1745], ["N", 0.1667, 0.3333, 0.1745], ["N", 0.3333, 0.6667, 0.1745], ["N", 0.3333, 0.1667, 0.1745], ["N", 0.5, 0.5, 0.1745], ["N", 0.6667, 0.8333, 0.1745], ["N", 0.5, 0.0, 0.1745], ["N", 0.6667, 0.3333, 0.1745], ["N", 0.8333, 0.6667, 0.1745], ["N", 0.8333, 0.1667, 0.1745], ["Ga", 0.0, 0.5, 0.215], ["Ga", 0.1667, 0.8333, 0.215], ["Ga", 0.0, 0.0, 0.215], ["Ga", 0.1667, 0.3333, 0.215], ["Ga", 0.3333, 0.6667, 0.215], ["Ga", 0.3333, 0.1667, 0.215], ["Ga", 0.5, 0.5, 0.215], ["Ga", 0.6667, 0.8333, 0.215], ["Ga", 0.5, 0.0, 0.215], ["Ga", 0.6667, 0.3333, 0.215], ["Ga", 0.8333, 0.6667, 0.215], ["Ga", 0.8333, 0.1667, 0.215], ["N", 0.1667, 0.6667, 0.2282], ["N", 0.3333, 1.0, 0.2282], ["N", 0.1667, 0.1667, 0.2282], ["N", 0.3333, 0.5, 0.2282], ["N", 0.5, 0.8333, 0.2282], ["N", 0.5, 0.3333, 0.2282], ["N", 0.6667, 0.6667, 0.2282], ["N", 0.8333, 1.0, 0.2282], ["N", 0.6667, 0.1667, 0.2282], ["N", 0.8333, 0.5, 0.2282], ["N", 0.0, 0.8333, 0.2282], ["N", 1.0, 0.3333, 0.2282], ["H", 0.3333, 1.0, 0.2493], ["H", 0.1667, 0.1667, 0.2493], ["H", 0.3333, 0.5, 0.2493], ["H", 0.5, 0.8333, 0.2493], ["H", 0.6667, 0.6667, 0.2493], ["H", 0.6667, 0.1667, 0.2493], ["H", 0.8333, 0.5, 0.2493], ["H", 0.0, 0.8333, 0.2493], ["H", 1.0, 0.3333, 0.2493], ["O", 0.2887, 0.7834, 0.9113], ["O", 0.6676, 0.0383, 0.8519], ["O", 0.7841, 0.9396, 0.8005], ["Dy", 0.1376, 0.0152, 0.7634], ["Dy", 0.5486, 0.7774, 0.8224], ["Dy", 0.3102, 0.4505, 0.8596], ["N", 0.3188, 0.0971, 0.7294], ["N", 0.4518, 0.2691, 0.7982], ["Dy", 0.2559, 0.6661, 0.7646], ["O", 0.8385, 0.4056, 0.6847], ["N", 0.1087, 0.2062, 0.7723], ["O", 0.4094, 0.8194, 0.7936], ["Dy", 0.6362, 0.0494, 0.6393], ["Dy", 0.891, 0.8312, 0.8174], ["N", 0.2438, 0.3405, 0.713], ["N", 0.0272, 0.0272, 0.8458], ["O", 0.6829, 0.3167, 0.6205], ["Dy", 0.251, 0.8157, 0.8237], ["Ta", 0.0362, 0.067, 0.8857], ["N", 0.4252, 0.336, 0.8626], ["O", 0.8522, 0.8514, 0.6684], ["O", 0.7025, 0.7168, 0.8454], ["O", 0.0552, 0.6122, 0.7849], ["N", 0.119, 0.5007, 0.6655], ["Dy", 0.6251, 0.6942, 0.6524], ["O", 0.5971, 0.0825, 0.7278], ["N", 0.8946, 0.4114, 0.9043], ["Dy", 0.8206, 0.524, 0.9376], ["Dy", 0.9543, 0.7336, 0.6428], ["Dy", 0.954, 0.0644, 0.6491], ["O", 0.1568, 0.9416, 0.8035], ["O", 0.8402, 0.18, 0.618], ["O", 0.7314, 0.5539, 0.6513], ["Dy", 0.4852, 0.9215, 0.8805], ["N", 0.2188, 0.3895, 0.9581], ["O", 0.3587, 0.5085, 0.9044], ["Dy", 0.0762, 0.6374, 0.8925], ["Dy", 0.3916, 0.9528, 0.7085], ["Dy", 0.2594, 0.0182, 0.645], ["N", 0.1582, 0.1075, 0.6733], ["O", 0.8277, 0.699, 0.9634], ["O", 0.4746, 0.9803, 0.963], ["Dy", 0.6979, 0.7239, 0.8912], ["Dy", 0.7113, 0.9952, 0.7604], ["Dy", 0.3261, 0.9971, 0.9329], ["N", 0.9063, 0.1019, 0.7273], ["N", 0.5324, 0.1153, 0.9057], ["O", 0.0637, 0.6701, 0.8487], ["O", 0.3773, 0.7379, 0.85], ["Ta", 0.0763, 0.2701, 0.7368], ["N", 0.4898, 0.4891, 0.623], ["O", 0.6741, 0.3368, 0.9617], ["Dy", 0.4385, 0.6316, 0.7159], ["Dy", 0.6587, 0.1498, 0.944], ["O", 0.9671, 0.7191, 0.9123], ["O", 0.6318, 0.6387, 0.699], ["Dy", 0.9794, 0.8753, 0.9388], ["O", 0.4239, 0.653, 0.6698], ["N", 0.6538, 0.8733, 0.6237], ["O", 0.1151, 0.77, 0.6712], ["O", 0.8043, 0.5998, 0.8041], ["Dy", 0.8798, 0.6126, 0.761], ["Dy", 0.5961, 0.3283, 0.8862], ["O", 0.9299, 0.8344, 0.7599], ["Dy", 0.9137, 0.379, 0.6439], ["Dy", 0.8215, 0.8262, 0.7148], ["Dy", 0.5986, 0.4681, 0.8273], ["Dy", 0.6984, 0.4837, 0.6983], ["O", 0.3843, 0.011, 0.8443], ["O", 0.4956, 0.694, 0.9734], ["O", 0.6619, 0.5235, 0.9086], ["O", 0.2079, 0.3005, 0.8251], ["Dy", 0.9901, 0.1677, 0.8153], ["Dy", 0.2725, 0.7221, 0.6498], ["Ta", 0.2998, 0.2132, 0.6992], ["O", 0.291, 0.6022, 0.6167], ["O", 0.6937, 0.4144, 0.7426], ["N", 0.8534, 0.1577, 0.9585], ["Dy", 0.2689, 0.4386, 0.649], ["N", 0.3995, 0.1906, 0.6187], ["N", 0.4746, 0.3113, 0.6762], ["O", 0.1225, 0.2786, 0.6208], ["O", 0.6276, 0.8131, 0.7356], ["O", 0.7989, 0.1329, 0.6695], ["O", 0.8947, 0.6598, 0.7154], ["O", 0.1747, 0.0589, 0.9106], ["O", 0.0057, 0.3972, 0.7333], ["Dy", 0.5948, 0.1465, 0.8244], ["O", 0.5629, 0.8037, 0.9047], ["O", 0.1936, 0.8355, 0.6181], ["N", 0.0721, 0.2548, 0.8933], ["O", 0.1533, 0.8803, 0.9625], ["O", 0.3379, 0.5344, 0.7572], ["Dy", 0.0603, 0.588, 0.7012], ["O", 0.9692, 0.56, 0.6167], ["Dy", 0.541, 0.2175, 0.7587], ["Dy", 0.2839, 0.1433, 0.8344], ["Dy", 0.8008, 0.222, 0.7089], ["Ta", 0.5412, 0.3591, 0.6378], ["O", 0.9982, 0.511, 0.9604], ["Dy", 0.2932, 0.3047, 0.926], ["Dy", 0.3293, 0.3832, 0.7871], ["O", 0.4493, 0.5512, 0.8186], ["O", 0.4216, 0.9646, 0.6626], ["O", 0.9567, 0.3242, 0.8346], ["O", 0.3466, 0.1848, 0.9576], ["O", 0.6666, 0.149, 0.7828], ["N", 0.2845, 0.7312, 0.7211], ["Dy", 0.8505, 0.2432, 0.8735], ["Dy", 0.0142, 0.3433, 0.9373], ["N", 0.7108, 0.3539, 0.8456], ["Dy", 0.9227, 0.4978, 0.8234], ["Dy", 0.3957, 0.675, 0.9313], ["N", 0.8772, 0.931, 0.904], ["O", 0.0124, 0.9483, 0.6196]]}, "definitions": "The barrier for holes is the channel's valence edge less the insulator's, and that for electrons is the insulator's conduction edge less the channel's. By our own rule, the glass's valence edge passes over one filled level for every 20 anions, which in oxides usually puts it 0.2 to 0.7 eV under the highest, and with nitrogen can put it further. Its conduction edge passes over up to as many empty levels that are spread over fewer than ten atoms.", "run_times": ["r²SCAN and HSE06 on the channel's crystal in our DFT code (4 atoms): 11 s on 16 vCPUs (Intel Xeon).", "melt, quench and vibrations of the glass with PET-MAD, 6 runs (98 atoms): 1,580 to 2,292 s each on 4 vCPUs (AMD EPYC).", "r²SCAN relaxation of the glass in our DFT code, 6 runs (98 atoms): 202 to 659 s each on 16 vCPUs (AMD EPYC, Intel Xeon).", "levels of the glass in our DFT code, once with HSE06 and twice with dielectric-dependent PBE0, 6 runs (98 atoms): 335 to 746 s each on 16 vCPUs (AMD EPYC, Intel Xeon).", "melt and quench of the insulator on the channel with PET-MAD, 10 runs (283 atoms): 900 to 1,745 s each on 16 vCPUs (AMD EPYC, Intel Xeon).", "r²SCAN relaxation of the stack in our DFT code, 10 runs (373 atoms): 430 to 2,087 s each on 16 vCPUs (AMD EPYC, Intel Xeon)."]}